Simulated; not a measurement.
{"formula": "Sr2MnO4", "space_group": "P2_1/c", "property": "magnetic ordering temperature, exchange couplings and magnons", "method": {"name": "r²SCAN+U (U = 1.7 eV on Mn) fit to collinear orders' energies, with a classical Monte Carlo", "program": "The DFT code and UppASD 6.0.2", "known_error": "On oxides and fluorides with a U it was mostly too low, and came within a quarter of the measured ordering temperature for 7 of 9 in our first test but only 1 of 11 in a second, where it gave 0.1 to 2 times the measured one, and it was far too high for a ferromagnetic iodide."}, "notes": ["These values belong to the calculated collinear order, which may well not be the real one, and another order would have others.", "The couplings are from the energies of collinear orders, with the relaxed crystal held. 21 runs were made, in cells of up to 56 atoms. The k-meshes have 12 to 24 points.", "The model leaves out anisotropy, which can hold a collinear order against a small gain.", "The Curie–Weiss temperature is much rougher than an ordering temperature, and can have the wrong sign where couplings compete.", "A coupling's neighbours are the number of such pairs that an atom of its first site has, on average.", "With the same couplings, quantum spins S would have mean-field and Curie–Weiss temperatures (S + 1)/S times as large as these classical ones.", "With a U the couplings and magnons may still be too strong. Classical spins order too low, which can hide that in the temperature.", "The remaining notes are on the crystal's structure and ground state.", "In our tests on oxides, the gap in r²SCAN with a U missed measured ones by 0.5 eV on average, and was about as often too wide as too narrow.", "r²SCAN+U can choose the wrong magnetic order, or give one to a crystal that really has none."], "caution": "Some of these results are doubtful; see the notes after them.", "structure": {"cell": {"a": 5.735, "b": 7.336, "c": 10.97, "beta": 116}, "sites": [["Sr", "4e", 0.0174, 0.0116, 0.3027], ["Sr", "4e", 0.298, 0.6469, 0.5729], ["Mn", "4e", 0.3487, 0.2153, 0.5813], ["O", "4e", 0.1392, 0.1702, 0.1336], ["O", "4e", 0.2539, 0.1565, 0.9247], ["O", "4e", 0.2941, 0.521, 0.0741], ["O", "4e", 0.3186, 0.7675, 0.3051]], "relaxed_in": "r²SCAN+U (U = 1.7 eV on Mn)", "starting_structure": "a guess, made by putting other elements into a known structure and scaling its cell"}, "values": {"neel_temperature_K": null, "mean_field_temperature_K": null, "curie_weiss_temperature_K": -0.049, "model_keeps_the_order": false, "magnon_bandwidth_meV": null, "mean_spins_with_what_they_induce_μB": {"Mn": 3.0}, "chief_couplings": [{"pair": "Mn–Mn", "distance_Å": 4.35, "neighbours": 1, "spins": "opposed", "J_meV": 0.17}, {"pair": "Mn–Mn", "distance_Å": 4.95, "neighbours": 2, "spins": "parallel", "J_meV": 0.26}, {"pair": "Mn–Mn", "distance_Å": 5.13, "neighbours": 1, "spins": "opposed", "J_meV": 0.24}, {"pair": "Mn–Mn", "distance_Å": 5.51, "neighbours": 1, "spins": "opposed", "J_meV": -3.02}, {"pair": "Mn–Mn", "distance_Å": 5.51, "neighbours": 2, "spins": "opposed", "J_meV": 0.14}, {"pair": "Mn–Mn", "distance_Å": 5.73, "neighbours": 2, "spins": "parallel", "J_meV": 0.35}, {"pair": "Mn–Mn", "distance_Å": 5.97, "neighbours": 2, "spins": "opposed", "J_meV": 0.28}, {"pair": "Mn–Mn", "distance_Å": 7.34, "neighbours": 2, "spins": "parallel", "J_meV": -0.05}, {"pair": "Mn–Mn", "distance_Å": 7.49, "neighbours": 2, "spins": "parallel", "J_meV": 0.29}, {"pair": "Mn–Mn", "distance_Å": 7.54, "neighbours": 2, "spins": "parallel", "J_meV": 0.03}]}, "ground_state": {"method": "r²SCAN+U", "program": "dft", "energy_above_hull_meV_per_atom": 163, "magnetic_order": "antiferromagnetic"}, "notes_on_the_results": {"notes": ["They are fitted to E = −Σ J e·e over pairs of unit vectors, so a positive J favours parallel spins. There are 12 couplings, out to 8.8 Å, which take in those of longer bonds. Of the couplings, 2 are too small to tell from none, and taken as none. The fit has no separate term for one bond within that reach, at 7.66 Å, so its coupling is either missing or taken in by others. The fit misses the energies by 0.02 meV per spin, where those energies span 4.1 meV per spin.", "All of one atom's couplings add up to: Mn +3.53 meV. In such a sum each counts as positive where it favours this order. In the model, parallel spins lie 1.8 meV per spin above this order, with the structure held.", "Cooled in UppASD, the model ends in a spiral or canted state, 0.21 meV per spin below this order. That gain is 10.6% of the cooled state's energy. In that state the Mn–Mn pairs at 5.51 Å that are opposed in this order have a mean cosine of −0.31, and the Mn–Mn pairs at 5.97 Å that are opposed in this order have a mean cosine of +0.01.", "In a classical Monte Carlo (UppASD) the cooled state orders at 4.0 K, against 15 K in mean field. Since that state isn't the collinear order that was calculated, neither of its temperatures is given as a value.", "The remaining notes are on the crystal's structure and ground state.", "The crystal's relaxation moved far from the starting structure.", "The crystal lies 163 meV per atom above another structure of this formula, a measured one (COD 1008125) in space group I4/mmm."]}, "run_times": {"this_property": ["r²SCAN+U single point, 21 runs (spin-polarised): from 11 s (28 atoms, 24 k-points) to 32 s (56 atoms, 18 k-points) on 16 vCPUs (AMD EPYC), summing to 7.7 min.", "UppASD, classical Heisenberg Monte Carlo temperature scan with the model's ground state (4 spins and 34 couplings per cell, supercells of some thousands of spins): 26 s on 16 vCPUs (AMD EPYC).", "Together these used 2.2 vCPU-hours."]}}